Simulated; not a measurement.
{"material": "I4/mcm CuAl₂(101) on P6₃/mmc Ti₂AlN(0001)", "family": "joints between two conductors", "design": {"substrate": "Ti2AlN", "film": "CuAl2", "fit": 1}, "method": "One abrupt interface between two stoichiometric slabs in vacuum, at 0 K, with the film strained to the substrate. Indices are on the axes of each space group's standard setting. Each crystal was relaxed beforehand in r²SCAN+rVV10 in VASP. The learned potential PET-MAD ranked its faces and endings, and with D3 chose the arrangement, and but for magnetic metals and some other magnets set the film's thinning and inner displacements and each slab's far face, which DFT holds as they are. r²SCAN+rVV10 in our DFT code (PAW, 480 eV, dipole correction) relaxed up to 6 Å on each side of the interface, and the same atoms of each slab alone, for up to three pairs of endings. The values are those of the pair with the highest work of separation less the cost of its two cuts, which is the potential's less what the bare slabs gain in DFT.", "check_against_measurements": {"summary": "The works were compared with published values for 30 pairs. The 6 pairs of solid elements, whose values rest on estimated surface energies, were 0.27 J/m² off (root mean square), but the 24 of a metal on a carbide, nitride or boride, mostly measured as liquid drops and then raised by 28% (the median by which the solid metals' calculated surface energies exceed their liquids' measured surface tensions), were 1.3 J/m² too high on average, and their differences hardly beat predicting none (1.15 against 1.26 J/m²). The work functions of 41 faces, nearly all of elements, were 0.31 eV off, and 0.11 eV too low on average. Works between other compounds, and the distance, are unchecked. About a fifth of the library was added after this comparison: most of its magnets, ordered alloys and semimetals, every crystal of over 24 atoms, and those with Pr, Nd or a noble gas.", "properties": {"work of separation": {"bar": "missed, with an error in a change of 1.18 J/m², against a bar of 0.45 and 1.44 for predicting no change", "least_change_taken_as_resolved": "1.45 J/m²"}, "contact potential": {"bar": "missed, with an error in a change of 0.41 eV, against a bar of 0.30 and 0.82 for predicting no change", "least_change_taken_as_resolved": "0.45 eV"}}}, "warnings": ["Nothing tests how far the two crystals would react in time, or whether this interface could be grown. Other faces, endings or oxygen contents can give very different values."], "caution": "Some of these results are doubtful; see the notes after them.", "substrate": {"formula": "Ti2AlN", "space_group": "P6_3/mmc", "lattice_lengths_A": [2.975, 2.975, 13.605], "face": "(0001)", "cells_in_the_ending": 1, "outer_planes_before_relaxing": "Ti, N at 1.2 Å, Ti at 2.3 Å", "on_the_relaxed_bare_face": "each element's outermost atom lies at a depth of 0.0 Å for Ti, 1.1 Å for N and 4.5 Å for Al", "bare_work_function_eV": 4.88}, "film": {"formula": "CuAl2", "space_group": "I4/mcm", "lattice_lengths_A": [5.99, 5.99, 4.791], "face": "(101)", "cells_in_the_ending": 1, "outer_planes_before_relaxing": "Al, Cu at 0.3 Å, Al at 0.7 Å, Al at 1.9 Å", "on_the_relaxed_bare_face": "each element's outermost atom lies at a depth of 0.0 Å for Al and 0.3 Å for Cu", "note": "The lattice lengths are the unstrained crystal's, and the bare levels the strained film's.", "bare_work_function_eV": 4.68}, "fit": "4 cells of CuAl₂(101) on 12 of Ti₂AlN(0001), with [010] along [11-20], in 92.0 Å² and 180 atoms; the film is strained by +0.8% and −0.7% in the plane and +0.0% along its normal", "values": {"work_of_separation_J_per_m2": 3.84, "shortest_distance_across_A": 2.55, "contact_potential_eV": -0.21}, "standard_errors": {}, "definitions": {"work_of_separation_J_per_m2": "The energy to part the interface into two relaxed slabs, with the film still strained.", "shortest_distance_across_A": "The shortest distance between an atom of the substrate and one of the film.", "contact_potential_eV": "The film's work function less the substrate's, on the bare faces that join."}, "search": ["the learned potential PET-MAD, with D3's dispersion, relaxed 32 placings of 2 pairs of endings, and has a work of separation of 4.40 J/m² for this one", "Ti₂AlN ends, before relaxing and in one cell of its face, in Ti, N at 1.2 Å, Ti at 2.3 Å", "CuAl₂ ends, before relaxing and in one cell of its face, in Al, Cu at 0.3 Å, Al at 0.7 Å, Al at 1.9 Å"], "other_endings": [], "bonding": "shortest distance across 2.55 Å (Cu–Ti, the film's atom first); contacts within 1.17 times their covalent radii and 0.7 Å of both atoms' shortest: Cu–Ti 13.0 per nm² at 2.55–3.15 Å, Al–Ti 26.1 per nm² at 2.62–3.26 Å", "structure": {"cell_A": [[-5.95, 0.0, 0.0], [0.0, -15.459, 0.0], [0.0, 0.0, 38.4]], "symbols": "Al Ti N Ti Al Ti N Ti Al Ti N Ti Al Ti N Ti Al Ti N Ti Al Ti N Ti Al Ti N Ti Al Ti N Ti Al Ti N Ti Al Ti N Ti Al Ti N Ti Al Ti N Ti Al Ti N Ti Al Ti N Ti Al Ti N Ti Al Ti N Ti Al Ti N Ti Al Ti N Ti Al Ti N Ti Al Ti N Ti Al Ti N Ti Al Ti N Ti Al Ti N Ti Al Ti N Ti Al Cu Al Al Cu Al Al Cu Al Al Cu Al Al Cu Al Al Cu Al Al Cu Al Al Cu Al Al Cu Al Al Cu Al Al Cu Al Al Cu Al Al Cu Al Al Cu Al Al Cu Al Al Cu Al Al Cu Al Al Cu Al Al Cu Al Al Cu Al Al Cu Al Al Cu Al Al Cu Al Al Cu Al Al Cu Al Al Cu Al Al Cu Al Al Cu Al", "substrate_atoms": 96, "positions_from_the_learned_potential_A": [[-4.46, -11.17, 6.65], [-2.98, -12.02, 8.88], [-4.46, -12.88, 10.05], [-4.46, -11.16, 11.21], [-2.98, -12.02, 13.42], [-4.47, -11.18, 15.62], [-4.46, -12.88, 16.76], [-2.98, -12.01, 17.95], [-1.49, -11.17, 6.65], [-0.0, -12.02, 8.88], [-1.49, -12.88, 10.05], [-1.49, -11.16, 11.21], [0.0, -12.02, 13.42], [-1.49, -11.18, 15.62], [-1.47, -12.87, 16.79], [-5.93, -12.0, 17.96], [-2.97, -8.59, 6.65], [-1.49, -9.45, 8.88], [-2.98, -10.31, 10.05], [-2.98, -8.59, 11.21], [-1.49, -9.45, 13.42], [-2.99, -8.59, 15.61], [-3.0, -10.32, 16.72], [-1.54, -9.51, 17.9], [-4.46, -6.01, 6.65], [-2.98, -6.87, 8.88], [-4.46, -7.73, 10.05], [-4.46, -6.01, 11.21], [-2.98, -6.87, 13.42], [-4.48, -6.0, 15.65], [-4.49, -7.73, 16.75], [-3.01, -6.9, 17.85], [-5.95, -8.59, 6.65], [-4.46, -9.45, 8.88], [-0.0, -10.31, 10.05], [-0.0, -8.59, 11.21], [-4.46, -9.45, 13.42], [-0.02, -8.59, 15.62], [-0.02, -10.31, 16.74], [-4.47, -9.45, 17.89], [-1.49, -6.01, 6.65], [-0.0, -6.87, 8.88], [-1.49, -7.73, 10.05], [-1.49, -6.01, 11.21], [0.0, -6.87, 13.42], [-1.48, -6.01, 15.66], [-1.5, -7.75, 16.8], [-0.02, -6.93, 17.96], [-2.97, -3.44, 6.65], [-1.49, -4.3, 8.88], [-2.98, -5.15, 10.05], [-2.98, -3.44, 11.21], [-1.49, -4.29, 13.42], [-2.96, -3.45, 15.67], [-2.97, -5.16, 16.81], [-1.48, -4.31, 18.08], [-4.46, -0.86, 6.65], [-2.98, -1.72, 8.88], [-4.46, -2.58, 10.05], [-4.46, -0.86, 11.21], [-2.98, -1.72, 13.42], [-4.44, -0.86, 15.62], [-4.44, -2.59, 16.8], [-2.96, -1.69, 17.92], [-5.95, -3.44, 6.65], [-4.46, -4.3, 8.88], [-0.0, -5.15, 10.05], [-0.0, -3.44, 11.21], [-4.46, -4.29, 13.42], [-5.95, -3.46, 15.67], [-0.0, -5.17, 16.83], [-4.44, -4.31, 18.03], [-1.49, -0.86, 6.65], [-0.0, -1.72, 8.88], [-1.49, -2.58, 10.05], [-1.49, -0.86, 11.21], [0.0, -1.72, 13.42], [-1.48, -0.86, 15.61], [-1.48, -2.58, 16.81], [-5.92, -1.69, 17.86], [-2.97, -13.74, 6.65], [-1.49, -14.6, 8.88], [-2.98, -15.46, 10.05], [-2.98, -13.74, 11.21], [-1.49, -14.6, 13.42], [-2.96, -13.74, 15.62], [-2.95, -15.45, 16.76], [-1.47, -14.58, 17.93], [-5.95, -13.74, 6.65], [-4.46, -14.6, 8.88], [-0.0, -15.46, 10.05], [-0.0, -13.74, 11.21], [-4.46, -14.6, 13.42], [-5.95, -13.74, 15.61], [-5.94, -15.44, 16.75], [-4.45, -14.57, 17.89], [-3.03, -8.25, 31.75], [-1.39, -10.03, 31.56], [-0.36, -7.72, 31.18], [-2.35, -6.21, 30.0], [-1.36, -11.65, 29.63], [-2.36, -9.35, 29.28], [-0.43, -7.83, 28.13], [-1.39, -5.47, 27.77], [-0.42, -10.86, 27.44], [-2.33, -9.36, 26.26], [-1.38, -7.01, 25.92], [-5.3, -8.52, 25.58], [-0.43, -10.88, 24.36], [-1.36, -8.54, 24.02], [-0.4, -6.21, 23.68], [-5.29, -8.55, 22.5], [-1.38, -10.11, 22.1], [-2.54, -7.95, 21.93], [-5.85, -5.58, 20.26], [-1.42, -11.76, 20.18], [-0.03, -9.58, 20.1], [-0.06, -4.38, 31.75], [-4.37, -6.16, 31.56], [-3.34, -3.85, 31.18], [-5.32, -2.35, 30.0], [-4.34, -7.79, 29.63], [-5.33, -5.49, 29.28], [-3.41, -3.97, 28.13], [-4.36, -1.61, 27.77], [-3.4, -7.0, 27.44], [-5.3, -5.5, 26.26], [-4.35, -3.15, 25.92], [-2.32, -4.66, 25.58], [-3.39, -7.03, 24.42], [-4.31, -4.73, 24.12], [-3.41, -2.37, 23.75], [-2.28, -4.66, 22.57], [-4.33, -6.24, 22.16], [-5.24, -3.87, 22.15], [-3.13, -2.99, 20.33], [-4.27, -7.73, 20.14], [-2.74, -5.73, 20.17], [-3.03, -0.52, 31.75], [-1.39, -2.3, 31.56], [-0.36, -15.44, 31.18], [-2.35, -13.94, 30.0], [-1.36, -3.92, 29.63], [-2.36, -1.62, 29.28], [-0.43, -0.1, 28.13], [-1.39, -13.2, 27.77], [-0.42, -3.13, 27.44], [-2.33, -1.63, 26.26], [-1.38, -14.74, 25.92], [-5.3, -0.79, 25.58], [-0.46, -3.12, 24.46], [-1.4, -0.82, 24.05], [-0.48, -13.91, 23.68], [-5.4, -0.89, 22.49], [-1.37, -2.4, 22.1], [-2.75, -0.33, 22.08], [-5.9, -13.84, 20.13], [-5.73, -2.97, 20.05], [-1.25, -0.87, 20.03], [-0.06, -12.11, 31.75], [-4.37, -13.89, 31.56], [-3.34, -11.58, 31.18], [-5.32, -10.08, 30.0], [-4.34, -0.06, 29.63], [-5.33, -13.22, 29.28], [-3.41, -11.7, 28.13], [-4.36, -9.34, 27.77], [-3.4, -14.73, 27.44], [-5.3, -13.23, 26.26], [-4.35, -10.87, 25.92], [-2.32, -12.39, 25.58], [-3.43, -14.69, 24.46], [-4.37, -12.4, 24.01], [-3.4, -10.09, 23.68], [-2.39, -12.44, 22.43], [-4.44, -14.04, 22.12], [-5.36, -11.7, 21.8], [-3.27, -10.14, 20.29], [-4.49, -0.64, 20.11], [-2.97, -13.83, 20.11]], "relaxed_positions_A": [[-4.46, -11.17, 6.65], [-2.98, -12.02, 8.88], [-4.46, -12.88, 10.05], [-4.46, -11.16, 11.21], [-2.98, -12.02, 13.42], [-4.47, -11.17, 15.63], [-4.46, -12.87, 16.79], [-2.98, -12.01, 17.97], [-1.49, -11.17, 6.65], [-0.0, -12.02, 8.88], [-1.49, -12.88, 10.05], [-1.49, -11.16, 11.21], [0.0, -12.02, 13.42], [-1.49, -11.17, 15.64], [-1.48, -12.87, 16.82], [-5.93, -12.0, 17.99], [-2.97, -8.59, 6.65], [-1.49, -9.45, 8.88], [-2.98, -10.31, 10.05], [-2.98, -8.59, 11.21], [-1.49, -9.45, 13.42], [-2.98, -8.59, 15.64], [-3.0, -10.32, 16.76], [-1.54, -9.52, 17.93], [-4.46, -6.01, 6.65], [-2.98, -6.87, 8.88], [-4.46, -7.73, 10.05], [-4.46, -6.01, 11.21], [-2.98, -6.87, 13.42], [-4.48, -6.0, 15.67], [-4.49, -7.74, 16.79], [-3.01, -6.9, 17.92], [-5.95, -8.59, 6.65], [-4.46, -9.45, 8.88], [-0.0, -10.31, 10.05], [-0.0, -8.59, 11.21], [-4.46, -9.45, 13.42], [-0.02, -8.59, 15.65], [-0.01, -10.31, 16.78], [-4.47, -9.44, 17.93], [-1.49, -6.01, 6.65], [-0.0, -6.87, 8.88], [-1.49, -7.73, 10.05], [-1.49, -6.01, 11.21], [0.0, -6.87, 13.42], [-1.49, -6.01, 15.69], [-1.5, -7.75, 16.85], [-0.01, -6.91, 17.99], [-2.97, -3.44, 6.65], [-1.49, -4.3, 8.88], [-2.98, -5.15, 10.05], [-2.98, -3.44, 11.21], [-1.49, -4.29, 13.42], [-2.96, -3.45, 15.68], [-2.97, -5.16, 16.85], [-1.47, -4.29, 18.12], [-4.46, -0.86, 6.65], [-2.98, -1.72, 8.88], [-4.46, -2.58, 10.05], [-4.46, -0.86, 11.21], [-2.98, -1.72, 13.42], [-4.45, -0.86, 15.63], [-4.44, -2.59, 16.83], [-2.96, -1.68, 17.95], [-5.95, -3.44, 6.65], [-4.46, -4.3, 8.88], [-0.0, -5.15, 10.05], [-0.0, -3.44, 11.21], [-4.46, -4.29, 13.42], [-5.95, -3.46, 15.68], [-0.0, -5.16, 16.87], [-4.45, -4.29, 18.05], [-1.49, -0.86, 6.65], [-0.0, -1.72, 8.88], [-1.49, -2.58, 10.05], [-1.49, -0.86, 11.21], [0.0, -1.72, 13.42], [-1.48, -0.86, 15.63], [-1.48, -2.58, 16.85], [-5.92, -1.69, 17.89], [-2.97, -13.74, 6.65], [-1.49, -14.6, 8.88], [-2.98, -15.46, 10.05], [-2.98, -13.74, 11.21], [-1.49, -14.6, 13.42], [-2.96, -13.73, 15.63], [-2.95, -15.44, 16.79], [-1.46, -14.59, 17.95], [-5.95, -13.74, 6.65], [-4.46, -14.6, 8.88], [-0.0, -15.46, 10.05], [-0.0, -13.74, 11.21], [-4.46, -14.6, 13.42], [-5.95, -13.73, 15.63], [-5.94, -15.44, 16.77], [-4.45, -14.57, 17.9], [-3.03, -8.29, 31.81], [-1.4, -10.07, 31.62], [-0.36, -7.76, 31.24], [-2.35, -6.26, 30.06], [-1.36, -11.7, 29.7], [-2.36, -9.4, 29.35], [-0.43, -7.88, 28.19], [-1.39, -5.52, 27.83], [-0.42, -10.91, 27.5], [-2.33, -9.41, 26.32], [-1.38, -7.05, 25.98], [-5.3, -8.57, 25.64], [-0.44, -10.92, 24.43], [-1.36, -8.57, 24.07], [-0.41, -6.22, 23.77], [-5.26, -8.57, 22.58], [-1.39, -10.11, 22.15], [-2.52, -7.92, 21.95], [-5.86, -5.57, 20.32], [-1.43, -11.74, 20.17], [-0.04, -9.56, 20.15], [-0.06, -4.43, 31.81], [-4.37, -6.21, 31.62], [-3.34, -3.89, 31.24], [-5.32, -2.39, 30.06], [-4.34, -7.83, 29.7], [-5.33, -5.53, 29.35], [-3.41, -4.01, 28.19], [-4.36, -1.65, 27.83], [-3.4, -7.04, 27.5], [-5.3, -5.54, 26.32], [-4.36, -3.19, 25.98], [-2.33, -4.7, 25.64], [-3.4, -7.09, 24.47], [-4.32, -4.77, 24.19], [-3.41, -2.39, 23.83], [-2.29, -4.68, 22.64], [-4.35, -6.25, 22.23], [-5.17, -3.85, 22.19], [-3.12, -2.98, 20.36], [-4.32, -7.71, 20.18], [-2.76, -5.71, 20.24], [-3.03, -0.56, 31.81], [-1.4, -2.34, 31.62], [-0.36, -15.49, 31.24], [-2.35, -13.99, 30.06], [-1.36, -3.97, 29.7], [-2.36, -1.67, 29.35], [-0.43, -0.15, 28.19], [-1.39, -13.25, 27.83], [-0.42, -3.18, 27.5], [-2.33, -1.68, 26.32], [-1.38, -14.78, 25.98], [-5.3, -0.84, 25.64], [-0.45, -3.17, 24.51], [-1.4, -0.84, 24.1], [-0.48, -13.92, 23.75], [-5.38, -0.93, 22.56], [-1.36, -2.43, 22.16], [-2.77, -0.36, 22.11], [-5.91, -13.83, 20.17], [-5.72, -2.98, 20.08], [-1.25, -0.9, 20.08], [-0.06, -12.16, 31.81], [-4.37, -13.94, 31.62], [-3.34, -11.62, 31.24], [-5.32, -10.12, 30.06], [-4.34, -0.1, 29.7], [-5.33, -13.26, 29.35], [-3.41, -11.74, 28.19], [-4.36, -9.38, 27.83], [-3.4, -14.77, 27.5], [-5.3, -13.27, 26.32], [-4.36, -10.92, 25.98], [-2.33, -12.43, 25.64], [-3.45, -14.73, 24.51], [-4.37, -12.43, 24.06], [-3.41, -10.11, 23.74], [-2.39, -12.44, 22.46], [-4.44, -14.07, 22.15], [-5.41, -11.73, 21.87], [-3.26, -10.12, 20.32], [-4.49, -0.63, 20.12], [-2.99, -13.83, 20.13]], "largest_force_eV_per_A": 0.024}, "notes_on_the_results": {"warnings": ["The joined cell has rearranged, moving an atom of Cu in CuAl₂ by 1.9 Å, and another search could end elsewhere."]}, "run_times": ["structure search with the learned potential PET-MAD and D3 (180 atoms): 307 s on 16 vCPUs (AMD EPYC).", "r²SCAN+rVV10 relaxation of a slab in our DFT code, 3 runs (84 to 180 atoms): 160 to 643 s each on 16 vCPUs (Intel Xeon).", "r²SCAN+rVV10 single point of a slab in our DFT code, 3 runs (84 to 180 atoms): 123 to 458 s each on 16 vCPUs (Intel Xeon)."]}